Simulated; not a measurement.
{"formula": "Na8GeAs4", "space_group": "Fd-3m", "property": "point defect", "of": {"defect": "C on As's site"}, "method": {"name": "r²SCAN supercell at one k-point, searched from several starting structures in PBEsol, corrected for its size, and set against HSE06's band edges", "program": "VASP 6.6.1, with our DFT code for the band edges and the permittivity, and pydefect 0.10.1 for the correction", "known_error": "Twenty-four acceptors' levels were 0.26 eV from measured ones on average, and mostly too deep; formation energies were 0.5 eV off for Schottky and Frenkel pairs, nearly all in halides, and a like calculation of neutral oxygen vacancies was 0.8 eV off."}, "notes": ["Charges from +3 to −1 were calculated, in a supercell of 52 atoms whose images lie 9.7 Å apart. There, at one mean-value k-point, away from Γ, VASP relaxed 19 defect structures with PBEsol, and then, with r²SCAN, the best at each charge that the defect held. A relaxation stops, often at its first step in the second functional, once it is predicted to gain under 4 meV more in the first or 8 meV in the second, and that gain is counted. One that runs out of steps may have up to 50 meV left. The size correction (after Kumagai and Oba) uses a static permittivity of 10.3, from our DFT code's perturbation theory with r²SCAN. That functional gives this crystal a direct gap of only 0.44 eV, so the permittivity is a rough one, from a coarse k-mesh that avoids the points of high symmetry.", "Only the nearest neighbours are listed, so longer bonds may be left out."], "caution": "The crystal's structure or ground state is in some doubt; see the notes after the results.", "structure": {"origin_choice": 2, "cell": {"a": 13.732}, "sites": [["Na", "16c", 0, 0, 0], ["Na", "48f", 0.3986, 0.125, 0.125], ["Ge", "8a", 0.125, 0.125, 0.125], ["As", "32e", 0.2304, 0.2304, 0.2304]], "relaxed_in": "r²SCAN", "starting_structure": "a guess, made by putting other elements into another crystal's structure, and relaxing or resizing it with learned potentials"}, "values": {"host_band_gap_eV": 0.71, "stable_charges": [2, 0], "further_charges_may_be_stable": true, "transition_levels": [{"charges": "+2/0", "above_valence_band_eV": 0.4, "below_conduction_band_eV": 0.31}], "formation_energy_with_fermi_level_at_valence_band_top_eV": {"+3": 3.46, "+2": 3.1, "+1": 3.57, "0": 3.9, "-1": 5.03}, "formation_energy_with_fermi_level_in_mid_gap_eV": 3.8, "growth_for_these_energies": {"favours_the_defect": "most", "chemical_potentials_from_elements_at_0_K_eV": {"C": 0.0, "As": -0.92}, "in_equilibrium_with": ["elemental C", "elemental Ge", "solid Na₃As from the Materials Project"]}, "unpaired_electrons": {"+2": 1, "0": 1}}, "ground_state": {"method": "r²SCAN", "program": "our DFT code", "energy_above_hull_meV_per_atom": 0, "magnetic_order": "none"}, "notes_on_the_results": {"notes": ["Aligned by the mean electrostatic potential, HSE06's valence-band top lies 0.22 eV below r²SCAN's, and its conduction-band bottom 0.08 eV above r²SCAN's, whose gap is 0.40 eV with the supercell's settings. Unless it is said below, a deep level stays put while those edges move, so its depth changes by that edge's shift.", "The level (+2/0) takes more than one electron at once, but there the charge +1 lies 0.07 eV higher, so near that a negative U isn't shown. No negative state was found to be stable in the gap (though the crossing (0/−1) lies only 0.42 eV inside the conduction band).", "At a charge of 0, with one unpaired electron and 70% of the atoms' spin on one C, it has 1 Ge at 1.96 Å and 8 Na at 2.83 to 3.38 Å, where As had 1 Ge at 2.51 Å and 9 Na at 3.03 to 3.19 Å (of which 1 Na is now 3.40 Å away), and lies 0.4 Å off the site. At a charge of +2, with one unpaired electron and 69% of the atoms' spin on one C, it has 1 Ge at 1.93 Å, 1 As at 2.04 Å and 3 Na at 2.40 to 2.49 Å, where As had 1 Ge at 2.51 Å and 9 Na at 3.03 to 3.19 Å (of which 6 Na are now 3.90 to 5.17 Å away), and lies 1.9 Å off the site.", "At a charge of +3 it or the atoms near it can rearrange, but the best such structure that was found misses being stable by 0.37 eV where it comes nearest: it has 1 As at 1.88 Å, 1 Ge at 1.94 Å and 3 Na at 2.44 to 2.51 Å, where As had 1 Ge at 2.51 Å and 9 Na at 3.03 to 3.19 Å (of which 6 Na are now 4.41 to 5.70 Å away), and lies 2.5 Å off the site.", "The remaining notes are on the crystal's structure and ground state.", "In r²SCAN, a gap as narrow as this crystal's is often half the real one, or less."]}, "run_times": {"this_property": ["Our DFT code, r²SCAN single point (26 atoms, 16 k-points): 12 s on 4 vCPUs (Intel Xeon).", "Our DFT code, HSE06 single point with band energies (26 atoms, 3×3×3 k-mesh, bands at 1 k-point): 44 s on 32 vCPUs (AMD EPYC).", "Our DFT code, r²SCAN single point with band energies (26 atoms, 3×3×3 k-mesh, bands at 4 k-points): 25 s on 4 vCPUs (Intel Xeon).", "Our DFT code, r²SCAN DFPT permittivity and Born charges with their ground state (26 atoms, 16 k-points): 5.1 min on 16 vCPUs (AMD EPYC).", "Our DFT code, r²SCAN DFPT Γ-point phonons with their ground state (26 atoms, 16 k-points): 27 min on 16 vCPUs (Intel Xeon).", "pydefect, finite-size charge corrections, 19 runs: 1 to 3 s each on 4 vCPUs (AMD EPYC), summing to 37 s.", "Its runs, timed or not, include those on the perfect crystal, and any on an element, but not those behind its hull of competing phases."]}}